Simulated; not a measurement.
{"formula": "La5PdSe8", "space_group": "I-4", "property": "relaxed structure and formation energy", "method": {"name": "r²SCAN+rVV10", "program": "dft"}, "notes": ["A learned potential took the relaxation's first steps, and DFT finished it. No distortion of lower symmetry was looked for, except any that an order of spins or orbitals brings, so the crystal may be unstable against one.", "The hull is built from a list of measured and predicted phases of these elements, in the same method. Most of those were relaxed by a learned potential and then loosely by DFT, which in a few left the potential's cell as it was.", "In our tests the cohesive energies of 22 transition metals missed by 0.4 eV per atom on average, and a compound carries its elements' errors in proportion.", "A label such as La1 counts that element's sites, in the structure's order.", "Our list of phases has no other structure of this formula, so none was compared.", "Its gap is called direct or indirect in the zone of the magnetic cell, which is twice as large as the crystal's primitive cell and folds its bands.", "Without a U, the gap in r²SCAN+rVV10 of a compound with moments on an open d shell can be several times too narrow.", "r²SCAN+rVV10 can choose the wrong magnetic order, or give one to a crystal that really has none."], "values": {"formation_energy_eV_per_atom": -2.046, "energy_above_hull_meV_per_atom": 88, "cohesive_energy_eV_per_atom": 5.42, "band_gap_eV": 0.73, "gap_is_direct": true, "least_direct_gap_eV": 0.73, "density_g_per_cm3": 6.53, "volume_Å3_per_atom": 26.01, "magnetic_order": "antiferromagnetic", "kind_of_order_is_decided_in_this_method": true, "net_moment_μB_per_formula_unit": 0.0, "dimensions_of_bonding": 3, "is_polar": false, "nearest_neighbours_Å": {"Pd–Se": 2.79, "La–Se": 2.97}, "neighbours": {"La1": "8 Se (4 at 2.99 and 4 at 3.22 Å) [distorted LaSe₈ triangular dodecahedron]", "La2": "8 Se at 2.97 to 3.48 Å", "Pd": "8 Se (4 at 2.79 and 4 at 3.45 Å)", "Se1": "1 Pd at 2.79 Å and 5 La at 2.97 to 3.48 Å", "Se2": "5 La at 2.98 to 3.18 Å and 1 Pd at 3.45 Å"}, "lowest_mixture_of_other_formulas": [{"formula": "La2Se3", "space_group": "Pnma", "share_of_atoms": 0.893, "formation_energy_eV_per_atom": -2.356, "structure_is_by_analogy": true}, {"formula": "Pd7Se4", "space_group": "P2_12_12", "share_of_atoms": 0.087, "formation_energy_eV_per_atom": -0.303, "structure_is_from": "the Materials Project"}, {"formula": "Pd4Se", "space_group": "P-42_1c", "share_of_atoms": 0.02, "formation_energy_eV_per_atom": -0.178, "structure_is_from": "the Materials Project"}], "energy_above_that_mixture_meV_per_atom": 88}, "structure": {"cell": {"a": 8.901, "c": 9.193}, "sites": [["La", "2a", 0, 0, 0], ["La", "8g", 0.1308, 0.2517, 0.614], ["Pd", "2c", 0, 0.5, 0.25], ["Se", "8g", 0.0602, 0.1955, 0.289], ["Se", "8g", 0.0815, 0.3174, 0.9288]], "relaxed_in": "r²SCAN+rVV10", "before_relaxation": {"source": "a calculated one from the Alexandria database", "space_group": "I-4", "cell": {"a": 8.928, "c": 9.261}, "sites": [["La", "2a", 0, 0, 0], ["La", "8g", 0.1318, 0.2529, 0.6123], ["Pd", "2c", 0, 0.5, 0.25], ["Se", "8g", 0.0562, 0.1976, 0.2872], ["Se", "8g", 0.0831, 0.3165, 0.9264]]}}, "notes_on_the_results": {"notes": ["Through its 8 Se, La1 shares faces with 8 La, edges with 4 Pd, and corners with 8 La. Through its 8 Se, La2 shares faces with 6 La and 2 Pd, edges with 4 La, and corners with 6 La and 2 Pd. Through its 8 Se, Pd shares faces with 8 La, edges with 4 La, and corners with 8 La.", "The formation energy is relative to double hcp La, fcc Pd (ferromagnetic in r²SCAN+rVV10, unlike the real metal; the moments lower that metal by about 10 meV per Pd atom) and trigonal Se."], "on_the_method": {"known_error": "On compounds with a large volume per atom in our tests, it missed measured formation enthalpies by 0.06 eV per atom and volumes by 1.7% on average. Its competing phases and elements may have used any of our builds. Put on one zero, their energies agreed within 0.13 meV per atom in nine of ten, but about one magnetic run in fifty ended in another state."}}, "run_times": {"relaxation_and_ground_state": ["The learned potential PET-MAD, first guess at the structure, which DFT may not use (14 atoms): 18 s on 4 vCPUs (AMD EPYC).", "r²SCAN+rVV10 single point, 3 runs (14 atoms): from 13 s (32 k-points, light settings) to 29 s (3×3×3 k-mesh, spin-polarised) on 4 vCPUs, summing to 58 s.", "r²SCAN+rVV10 single point, 5 runs (spin-polarised): from 10 s (28 atoms, 16 k-points, light settings) to 82 s (28 atoms, 63 k-points) on 16 vCPUs, summing to 2.4 min.", "r²SCAN+rVV10 relaxation (14 atoms, 4×4×4 k-mesh, spin-polarised, 5 steps): 46 s on 16 vCPUs (Intel Xeon).", "r²SCAN+rVV10 single point with band energies, 2 runs (28 atoms, 63 k-points, spin-polarised): 3.2 min (bands at 73 k-points) and 4.3 min (bands at 85 k-points) on 16 vCPUs (Intel Xeon).", "Together these used 2.9 vCPU-hours."]}}